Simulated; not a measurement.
{"formula": "Ca2Zn2Bi3", "space_group": "C2/m", "property": "surface energy and work function", "of": {"face": "(1 0 -1)", "termination": "Zn, with CaBi2 at 0.93 Å beneath it as cut"}, "method": {"name": "r²SCAN+rVV10 on a slab", "program": "dft", "known_error": "In our r²SCAN tests, work functions were 0.2 eV too low on average and up to 0.7 (37 faces of 16 crystals), and five elements' mean surface energies within 21% of measurement; compounds' are untested."}, "notes": ["The surface stress is rough: in our test on one face of a metal, it went from 0.8 to 1.9 N/m with the mesh and the thickness.", "The cut breaks 9.5 Ca–Bi (3.24 to 3.30 Å), 9.5 Ca–Zn (3.34 to 3.39 Å) and 3.2 Zn–Bi (2.81 Å) bonds per nm², for the two new faces together.", "The slab is bare and stoichiometric. A learned potential (PET-OMat) chose its cut and starting positions, from which r²SCAN+rVV10 relaxed it, with its middle held. A reconstruction may have been missed, and no other thickness was tried.", "The values leave out spin–orbit coupling."], "caution": "The crystal's structure or ground state is in some doubt; see the notes after the results.", "structure": {"cell": {"a": 16.794, "b": 4.592, "c": 12.43, "beta": 126.14}, "sites": [["Ca", "4i", 0.0863, 0, 0.4315], ["Ca", "4i", 0.2418, 0, 0.8404], ["Zn", "4i", 0.0946, 0, 0.1658], ["Zn", "4i", 0.4602, 0, 0.192], ["Bi", "4i", 0.1167, 0, 0.9627], ["Bi", "4i", 0.3337, 0, 0.6745], ["Bi", "4i", 0.4033, 0, 0.364]], "relaxed_in": "r²SCAN+rVV10", "starting_structure": "a calculated one from the Alexandria database", "slab": {"atoms": 28, "thickness_A": 12.2, "surface_cell": {"a": 4.59, "b": 13.8, "gamma": 90.0}}}, "values": {"surface_energy_J_per_m2": 0.56, "work_function_eV": 3.59, "tensile_surface_stress_averaged_over_directions_N_per_m": 0.5, "outer_atoms_move_out_from_slab_middle_A": {"Zn": -0.85}}, "ground_state": {"method": "r²SCAN+rVV10", "program": "dft", "energy_above_hull_meV_per_atom": 40, "magnetic_order": "none"}, "notes_on_the_results": {"notes": ["Another cut of this face gives 0.55 J/m².", "The remaining notes are on the crystal's structure and ground state.", "The ground state's bands, in r²SCAN+rVV10, touch or overlap only slightly, and that functional can close a real gap.", "Spin–orbit coupling takes the ground state's density of states at the Fermi level from 0.02 to 0.06 per eV per atom."]}, "run_times": {"this_property": ["The learned potential PET-OMat, first guess at the structure, which DFT may not use (14 atoms): 9 s on 4 vCPUs (AMD EPYC).", "The learned potential PET-OMat, screening and relaxations of candidate slabs, 3 runs (at most 112 atoms): from 45 s (1 face) to 6.5 min (16 faces) on 16 vCPUs (AMD EPYC), summing to 8.2 min.", "r²SCAN+rVV10 relaxation in a fixed cell, 4 runs (cell with vacuum): from 4.4 min (28 atoms, 24 k-points, 4 steps) to 31 min (70 atoms, 9 k-points, 7 steps) on 16 vCPUs, summing to 51 min.", "r²SCAN+rVV10 single point, 7 runs: from 43 s (14 atoms, 528 k-points) to 14 min (70 atoms, 20 k-points, cell with vacuum) on 16 vCPUs, summing to 26 min.", "r²SCAN+rVV10 single point with band energies (70 atoms, 20 k-points, bands at 14 k-points, cell with vacuum): 24 min on 16 vCPUs (Intel Xeon).", "Together these used 29 vCPU-hours.", "These runs were for 4 cuts of its faces together."]}}